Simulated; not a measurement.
{"formula": "Mg3Sb2", "space_group": "Ia-3", "property": "refractive index and optical absorption", "method": {"name": "r²SCAN+rVV10 by independent particles, moved to HSE06's gap, without excitons, local fields, phonons or spin–orbit coupling", "program": "dft", "known_error": "In our tests on 54 crystals with direct gaps over 1.2 eV, it missed the refractive index measured below the gap by 3% on average, while Abbe numbers were about a quarter too high, and absorption near the edge was often only half the measured."}, "notes": ["If p, d or f levels of Sb form a band edge, spin–orbit coupling mixes them, which can brighten a weak or forbidden transition, though not one that parity forbids.", "The onsets share the error of HSE06's gap. In our tests on 150 semiconductors to which it gave 1 to 4 eV, HSE06 missed the measured gap by 0.3 eV on average, and was up to about 1 eV too narrow in ionic ones.", "The remaining notes are on the crystal's structure and ground state.", "The gap in r²SCAN+rVV10 is typically 20 to 30% too narrow, by our tests.", "With spin–orbit coupling a gap in r²SCAN+rVV10 is usually too narrow, so it needn't be nearer the real one than the gap without."], "caution": "Some of these results are doubtful; see the notes after them.", "structure": {"cell": {"a": 13.268}, "sites": [["Mg", "48e", 0.1099, 0.1334, 0.6279], ["Sb", "8a", 0, 0, 0], ["Sb", "24d", 0.2662, 0, 0.25]], "relaxed_in": "r²SCAN+rVV10", "starting_structure": "a calculated one from the Materials Project"}, "values": {"refractive_index_at_long_wavelengths": 2.91, "electronic_permittivity": 8.47, "refractive_index_at_589_nm": 3.37, "abbe_number": null, "onset_of_direct_absorption_at_1_per_μm_eV": 2.5, "onset_above_band_gap_eV": 0.73, "onset_of_direct_absorption_at_10_per_μm_eV": 2.74, "direct_absorption_at_589_nm_per_μm": 0.0098, "efficiency_of_an_ideal_solar_cell_0.5_μm_thick_by_direct_absorption_percent": 9.4}, "ground_state": {"method": "r²SCAN+rVV10", "program": "dft", "energy_above_hull_meV_per_atom": 0, "magnetic_order": "none"}, "notes_on_the_results": {"notes": ["Every transition is moved up by 0.21 eV, which makes the least direct gap 1.77 eV, as in HSE06. That is also its band gap.", "The transition across r²SCAN+rVV10's least direct gap, at Γ, is forbidden or nearly so: its Kane energy 2|p|²/m is under 0.01 eV. The first transition at that point whose mean Kane energy is 1 eV or more lies 0.79 eV higher.", "Direct absorption that is under 1 per μm, but can still matter in a thick piece, begins at the least direct gap of 1.77 eV.", "Up to 9 eV, the mean ε₂, smoothed by 0.1 eV, has a peak of 26 at 3.9 eV.", "Light of 589 nm lies above the direct gap, so the index there is the real part of a complex one, which we haven't tested and which can change fast with the wavelength. The index rises by 0.5909 from 656 to 486 nm, for an Abbe number of 4.0, which doesn't count, since the crystal absorbs at or near those wavelengths.", "Sunlight (AM1.5G) offers 20.4 mA/cm² above the band gap of 1.77 eV, of which a film 500 nm thick on a mirror, with no reflection at its front, absorbs 7.0. With only the radiative loss of a perfect absorber with that gap, a film's efficiency would be 9.4%.", "Spin–orbit coupling, which is left out, narrows the least direct gap by 0.22 eV, and may move the onsets by as much. The absorption at 589 nm could then be much stronger.", "The remaining notes are on the crystal's structure and ground state.", "The ground state's band edges weren't searched for again with spin–orbit coupling, so its gap with that may be too wide."]}, "run_times": {"this_property": ["HSE06 single point with band energies (40 atoms, 2×2×2 k-mesh, bands at 1 k-point): 37 s on 32 vCPUs (Intel Xeon).", "r²SCAN+rVV10 single point with independent-particle optics (40 atoms, 3×3×3 k-mesh, 445 bands, k·p interpolation between the k-points): 2.0 min on 16 vCPUs (Intel Xeon).", "r²SCAN+rVV10 single point with independent-particle optics (40 atoms, 3×3×3 k-mesh, 1 k-point for the optics, 74 empty bands): 22 s on 16 vCPUs (AMD EPYC).", "Together these used 58 vCPU-minutes."]}}